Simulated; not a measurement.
{"formula": "NaLi2TaSe4", "space_group": "P-42m", "property": "effective masses", "method": {"name": "r²SCAN+rVV10 without spin–orbit coupling or phonons, as the bare bands' conductivity masses, averaged over each edge's carriers at 300 K", "program": "The DFT code and BoltzTraP2 26.3.1", "known_error": "In our tests against HSE06 with spin–orbit coupling, r²SCAN's mean masses were 8% off for the electrons of 12 semiconductors and 13% off for the holes of nine, which were mostly too light."}, "notes": ["A carrier's mass is the harmonic mean over directions.", "The distance to the next band is the least at one k-point, among the states within 0.1 eV of the edge.", "Spin–orbit coupling on its heavy atoms can change the masses markedly.", "The remaining notes are on the crystal's structure and ground state.", "The gap in r²SCAN+rVV10 is typically 20 to 30% too narrow, by our tests."], "structure": {"cell": {"a": 6.218, "c": 7.001}, "sites": [["Na", "1a", 0, 0, 0], ["Li", "2f", 0.5, 0, 0.5], ["Ta", "1c", 0, 0, 0.5], ["Se", "4n", 0.2257, 0.2257, 0.307]], "relaxed_in": "r²SCAN+rVV10", "starting_structure": "a calculated one from the Open Quantum Materials Database"}, "values": {"electron_mass_mₑ": 1.7, "electron_masses_by_direction_mₑ": {"in the ab plane": 1.4, "along c": 2.9}, "electron_density_of_states_mass_mₑ": 1.8, "effective_density_of_conduction_states_at_300_K_per_cm3": 5.8e+19, "conduction_bottom_at": "Γ", "distance_to_the_next_conduction_band_eV": 0.07, "hole_mass_mₑ": 2.2, "hole_masses_by_direction_mₑ": {"in the ab plane": 1.7, "along c": 5.5}, "hole_density_of_states_mass_mₑ": 4.0, "effective_density_of_valence_states_at_300_K_per_cm3": 2e+20, "valence_top_at": "R", "distance_to_the_next_valence_band_eV": 0.04}, "ground_state": {"method": "r²SCAN+rVV10", "program": "dft", "energy_above_hull_meV_per_atom": 66, "magnetic_order": "none"}, "run_times": {"this_property": ["r²SCAN+rVV10 single point with band energies, 2 runs (8 atoms, 36 k-points): 9 s (bands at 30 k-points) and 11 s (bands at 7 k-points) on 4 vCPUs.", "r²SCAN+rVV10 single point with band energies, 4 runs (8 atoms, 36 k-points): from 7 s (bands at 166 k-points) to 18 s (bands at 320 k-points) on 16 vCPUs, summing to 46 s.", "BoltzTraP2, band interpolation and Boltzmann transport (8 atoms, 5 bands, 418 irreducible k-points): 9 s on 4 vCPUs (AMD EPYC).", "Together these used 14 vCPU-minutes."]}}